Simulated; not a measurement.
{"formula": "TiPd2Pt", "space_group": "Cmcm", "property": "plasma frequency and Fermi velocity", "method": {"name": "r²SCAN", "program": "The DFT code and BoltzTraP2 26.3.1", "known_error": "In our tests on 28 metals, its plasma frequencies missed the measured ones by 13% in the median and were mostly too high, most of all in the magnets Fe and FeSn, at 1.7 and 2.6 times the measured."}, "notes": ["BoltzTraP2 interpolated the bands from 295 irreducible k-points. The sums over the Fermi surface are at 300 K, without spin–orbit coupling. The plasma frequency is Drude's, unscreened. All electrons are taken to have one mean free path λ, which isn't calculated. Correlations that make electrons heavier are left out."], "caution": "The crystal's structure or ground state is in some doubt; see the notes after the results.", "values": {"plasma_frequency_eV": 2.69, "rms_fermi_velocity_1e5_m_per_s": 3.68, "resistivity_times_mean_free_path_1e-16_ohm_m2": 31.3, "lowest_plasma_frequency_eV": 2.38, "highest_plasma_frequency_eV": 3.01, "resistivity_times_mean_free_path_along_best_axis_1e-16_ohm_m2": 19.5, "resistivity_times_mean_free_path_along_worst_axis_1e-16_ohm_m2": 48.0}, "structure": {"cell": {"a": 5.505, "b": 9.643, "c": 4.48}, "sites": [["Ti", "4c", 0, 0.1712, 0.25], ["Pd", "8g", 0.2486, 0.9188, 0.25], ["Pt", "4c", 0, 0.6695, 0.25]], "relaxed_in": "r²SCAN", "starting_structure": "a calculated one from the Alexandria database"}, "ground_state": {"method": "r²SCAN", "program": "dft", "energy_above_hull_meV_per_atom": 16, "magnetic_order": "none"}, "notes_on_the_results": {"notes": ["The plasma frequency is 3.01 eV along c, 2.65 along b and 2.38 along a, with a root mean square of 2.69. On their own k-mesh, these sums have 0.30 states per eV and atom at the Fermi level.", "The resistivity times λ is 19.5 × 10⁻¹⁶ Ω m² along c, 42.1 along b and 48.0 along a, with a harmonic mean of 31.3.", "The remaining notes are on the crystal's structure and ground state.", "Learned potentials relaxed some other structures of this formula and put them higher, and DFT didn't calculate them, so one may still be lower."]}, "run_times": {"this_property": ["r²SCAN single point with band energies (8 atoms, 360 k-points, bands at 115 k-points): 35 s on 4 vCPUs (Intel Xeon).", "r²SCAN single point with band energies, 2 runs (8 atoms, 360 k-points): 7 s (bands at 295 k-points) and 15 s (bands at 320 k-points) on 16 vCPUs (AMD EPYC).", "BoltzTraP2, band interpolation and Boltzmann transport, 2 runs (8 atoms, 6 bands): 5 s (115 irreducible k-points) and 6 s (295 irreducible k-points) on 4 vCPUs (AMD EPYC).", "Together these used 8.9 vCPU-minutes."]}}